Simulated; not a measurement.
{"step": "Ti(cyclo[CCHCHCHCHCH])* → Ti* + cyclo[CCHCHCHCHCH]*", "face": "TiN(100)", "about": "Part of a network of reactions for the thermal atomic layer deposition of TiN on itself. The slab was cut from the crystal at rev-vdW-DF2's lattice (a = 4.230 Å), and is 6.4 Å thick, with its lowest 50% of atoms held and N and Ti outermost. In rev-vdW-DF2 it had the lowest surface energy of 6 endings with the film's own formula, of 6 low-index faces that aren't polar, each in its smallest cell. In rev-vdW-DF2's tests of this slab with Cl, CO and an adatom, a finer k-mesh than the energies' moved an energy of adsorption by up to 0.03 eV (1.4%), a wider cell (where the site was the same) by 0.010 eV (0.5%), and more held layers by 0.12 eV (6.2%), where the percentages are of those energies' mean size. Its low work function can bring the program's warning of density in the vacuum, but 7.5 Å more vacuum moved the energies of NH₃, NH₂ and Br by under 0.001 eV (0.1% of their binding). Vibrations are taken on a rigid slab, so by the reduced mass the stretch of a bond to one of its N, other than H's, can be a quarter or more too low.", "method": "Plane-wave PAW DFT in our DFT code. rev-vdW-DF2 made the structures and vibrations, from starts that learned potentials proposed, and r²SCAN+rVV10, optB88-vdW and RPBE are single points on those structures. optB88-vdW is close kin to rev-vdW-DF2, so their agreement shows little, and RPBE has no dispersion, so it binds large fragments too weakly. A star marks what is adsorbed. Each fragment is alone in its cell on a clean face, where a film that grows is crowded and rough. Energies are electronic, with no zero-point energy unless they say so. The slab is Ti48N48, with its lowest 48 atoms held, in a cell of 1.07 nm² by 25 Å, with a dipole correction. Its k-mesh is 2×2 shifted for structures and 3×3 for energies, which are extrapolated from a Gaussian smearing of 0.2 eV. Each energy had a search for lower electronic states. rev-vdW-DF2's also tested for a magnet, and the other methods have spin only where it found one. Wavenumbers are with the slab held still, so by the reduced mass the stretch of a bond to one of its atoms is too low, by up to about half where that atom is much the lighter. Reactants and products are each at their lowest found, and apart, from runs that aren't among those timed here. Atoms count as bonded within 1.22 times the sum of their covalent radii plus 0.1 Å, and hollows of different stacking aren't told apart.", "search": "The learned potential PET-MAD began 32 scans, and refined the lowest, which it also tried at 24 other places. Another learned potential climbed from 32 copies of the lowest tops. DFT tried 3 of the lowest paths, and a lower one may exist. Moves between sites and conformers are taken to be faster than the step. One calculator jumped between all these structures, which is the likely cause of any warning on its trajectory's energy.", "known_errors": ["Against 15 barriers of small molecules on Ru, Rh, Ir and NiAl, derived from measurements (three are those of functionals that match molecular beams, one of them RPBE), the mean absolute error was 0.41 eV (46% of the mean size) in rev-vdW-DF2, 0.50 (55%) in r²SCAN+rVV10, 0.35 (39%) in optB88-vdW and 0.16 (18%) in RPBE. On average rev-vdW-DF2 put the 7 from the gas 0.56 eV (77%) too low, the 5 splittings on the surface 0.29 eV (31%) too low and the 3 recombinations 0.28 eV (22%) too high. In rev-vdW-DF2, 29 differences between them of over 0.2 eV (0.87 on average) were 58% off, and 86% had the right sign. So rev-vdW-DF2 missed our pass mark (0.2 eV and 25%, with differences under 50% off and 85% right in sign). RPBE met it. Trends between faces are barely tested. No measured case had a halogen, a precursor or a large ligand, or was on Mo or a silicide.", "In all 26 whole reactions that were checked against tabulated enthalpies (of metal halides, carbonyls and RuO₄), all four methods put the way from the gaseous precursor to the film too far uphill, by a mean 1.6 to 1.9 eV a molecule (47% to 57% of the mean size). Their spread doesn't show this error, and how it's shared among the steps is unknown.", "A random 162 steps were searched again on PET-MAD alone, about three times as hard and from another seed. In rev-vdW-DF2 its top was over 0.1 eV lower (about 14% of a typical barrier) in 24, and that much higher in 11. Only 10 of the lower ones were converged saddles that lead to the products, and those were at most 0.5 eV lower.", "As a test of the program alone, VASP made r²SCAN+rVV10 single points on the same structures for 1099 steps of smaller fragments without spin. Its barriers differed from our DFT code's by a mean 0.004 eV (0.6% of their mean size), and by at most 0.03."], "outcome": "In DFT a rough band between a minimum of the reactants and one of the products showed no saddle above both, so the top is the highest minimum on it.", "top_above_the_reactants_eV": {"rev-vdW-DF2": 1.73, "r²SCAN+rVV10": 1.7, "optB88-vdW": 1.6, "RPBE": 1.44, "range": "0.29 eV, 18% of their mean size (0.13 eV without RPBE)"}, "reaction_energy_eV": {"rev-vdW-DF2": 1.75, "r²SCAN+rVV10": 1.94, "optB88-vdW": 1.65, "RPBE": 1.5, "range": "0.44 eV, 26% of their mean size (0.29 eV without RPBE)", "signs": "agree"}, "rates": {"about": "By transition-state theory, at kT/h over the highest in free energy of the top and the two sides, with no tunnelling, diffusion or count of equivalent paths. Where two fragments meet, a constant is per site, and is to be multiplied by both coverages. The adsorbate's atoms vibrate harmonically on a rigid slab, with imaginary modes and those under 50 cm⁻¹ raised to that, which understates the entropy of what is loosely bound.", "°C": [200, 300, 400], "forward": {"rev-vdW-DF2_zero_point_change_to_the_top_eV": 0.03, "rev-vdW-DF2_prefactor_over_the_top_at_300_°C_per_s": "9.8e+13", "log10_rate_constant_per_s": {"rev-vdW-DF2": [-5.4, -2.0, 0.4], "r²SCAN+rVV10": [-7.4, -3.6, -1.0], "optB88-vdW": [-4.3, -1.1, 1.2], "RPBE": [-2.7, 0.2, 2.3], "range": [4.7, 3.8, 3.3], "range_without_RPBE": [3.1, 2.5, 2.2]}}, "backward": "In every method its free energy only falls, so it's at the theory's ceiling of kT/h, about 1e13 per s."}, "in_rev-vdW-DF2": {"apart": {"Ti(cyclo[CCHCHCHCHCH])*": "Ti to 1 N and 4 Ti; C to 1 Ti", "Ti*": "Ti to 2 N and 2 Ti", "cyclo[CCHCHCHCHCH]*": "C to 1 Ti"}, "along_the_path": {"before": {"eV_against_the_top_on_the_structures_mesh": -1.76, "parting_Ti1–C11_Å": 2.27, "bonded": "Ti to 1 N and 4 Ti; C to 1 Ti"}, "top": {"eV_against_the_top_on_the_structures_mesh": 0.0, "parting_Ti1–C11_Å": 3.74, "bonded": "Ti to 1 N and 4 Ti; C to 1 Ti"}, "after": {"eV_against_the_top_on_the_structures_mesh": 0.0, "parting_Ti1–C11_Å": 3.74, "bonded": "Ti to 1 N and 4 Ti; C to 1 Ti"}}, "at_the_top": {"bonds_to_the_slab_Å": {"Ti1–N(s)": [1.87], "Ti1–Ti(s)": [2.87, 2.9, 2.98, 3.01], "C2–Ti(s)": [2.2]}, "own_bonds_Å": {"C2–C3": 1.41, "C3–C5": 1.4, "C5–C7": 1.4, "C7–C9": 1.4, "C2–C11": 1.41, "C9–C11": 1.4}, "bader_charge_e": -0.1, "bader_charges_e": {"Ti1": 0.54, "C2": -0.34, "C3": -0.05, "C5": -0.04, "C7": -0.03, "C9": -0.05, "C11": -0.07}, "work_function_eV": {"clean": 3.17, "with_it": 3.46}, "d_band_centre_of_the_bonded_atoms_when_clean_eV": 0.79, "moment_of_the_cell_μB": 1.59, "largest_move_of_a_slab_atom_Å": 0.22, "wavenumbers_cm-1": "41 55 63 83 99 139 168 179 308 380 439 615 627 690 711 829 877 942 963 986 1001 1046 1054 1144 1170 1267 1311 1403 1441 1543 1550 2981 2982 3046 3060 3087", "structure_Å": "Ti1 0.00 0.00 1.86; C2 2.64 -3.54 2.25; C3 2.33 -4.69 3.01; H4 2.30 -5.67 2.52; C5 2.06 -4.65 4.38; H6 1.82 -5.56 4.92; C7 2.11 -3.43 5.07; H8 1.91 -3.39 6.14; C9 2.44 -2.27 4.36; H10 2.51 -1.31 4.89; C11 2.69 -2.34 2.99; H12 2.93 -1.40 2.47; Ti(s) -2.22 -0.33 -0.09; Ti(s) 0.35 -2.06 -0.11; Ti(s) -0.51 2.23 -0.10; Ti(s) 2.07 0.53 -0.11; N(s) -0.08 0.09 -0.01; Ti(s) 2.85 -3.63 0.07"}}, "notes": ["Another path has a saddle in rev-vdW-DF2, at +0.40 eV from this top.", "In r²SCAN+rVV10, optB88-vdW, RPBE the top lies below the reactants or the products, so the barrier is only the rise to the higher of those."], "run_times": ["a search for a fragment's poses with the learned potential PET-MAD (108 atoms): 710 s on 16 vCPUs (Intel Xeon).", "a search for a step's saddles with the learned potential PET-MAD (108 atoms): 2,438 s on 16 vCPUs (Intel Xeon).", "rev-vdW-DF2 search for a saddle and its ends in our DFT code, with the learned potential PET-MAD choosing the steps, 2 runs (108 atoms): 748 to 5,602 s each on 16 vCPUs (Intel Xeon).", "rev-vdW-DF2 relaxation of a slab in our DFT code (96 atoms): 72 s on 16 vCPUs (Intel Xeon).", "rev-vdW-DF2 single point on a slab in our DFT code, with a search for lower electronic states, 2 runs (96 atoms): 53 to 339 s each on 16 vCPUs (AMD EPYC, Intel Xeon).", "r²SCAN+rVV10 single point on a slab in our DFT code, with a search for lower electronic states (96 atoms): 141 s on 16 vCPUs (AMD EPYC).", "optB88-vdW single point on a slab in our DFT code, with a search for lower electronic states (96 atoms): 53 s on 16 vCPUs (AMD EPYC).", "RPBE single point on a slab in our DFT code, with a search for lower electronic states (96 atoms): 125 s on 16 vCPUs (Intel Xeon).", "searches for saddles and their ends with a learned potential, and not DFT (108 atoms): 31 s on one shared H100.", "rev-vdW-DF2 single point on a slab in our DFT code, with a search for lower electronic states (108 atoms): 618 s on 32 vCPUs (Intel Xeon).", "r²SCAN+rVV10 single point on a slab in our DFT code, with a search for lower electronic states (108 atoms): 939 s on 32 vCPUs (Intel Xeon).", "optB88-vdW single point on a slab in our DFT code, with a search for lower electronic states (108 atoms): 805 s on 32 vCPUs (Intel Xeon).", "RPBE single point on a slab in our DFT code, with a search for lower electronic states (108 atoms): 415 s on 32 vCPUs (Intel Xeon).", "rev-vdW-DF2 force constants of an adsorbate by finite differences in our DFT code, 2 runs (108 atoms): 1,140 to 1,782 s each on 16 vCPUs (AMD EPYC, Intel Xeon)."]}